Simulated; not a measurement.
{"formula": "Th2Mn2Si2C", "space_group": "C2/m", "property": "relaxed structure and formation energy", "method": {"name": "r²SCAN", "program": "our DFT code", "known_error": "On magnetic metals in our tests, it missed measured formation enthalpies by 0.08 eV per atom and volumes by 2% on average. Its competing phases and elements may have used any of our builds. Put on one zero, their energies agreed within 0.13 meV per atom in nine of ten, but about one magnetic run in fifty ended in another state."}, "notes": ["A learned potential took the relaxation's first steps, and DFT finished it. No distortion of lower symmetry was looked for, except any that an order of spins or orbitals brings, so the crystal may be unstable against one.", "The values with spin–orbit coupling rest on a further run, with no atom moved and the spins started along c. All the others leave it out. In our tests on ThN and ThTe, the coupling raised the formation energy by 0.01 eV per atom in our DFT code, but by 0.06 and 0.03 in VASP.", "The hull is built from a list of measured and predicted phases of these elements, in the same method. Most of those were relaxed by a learned potential and then loosely by DFT, which in a few left the potential's cell as it was.", "In our tests the cohesive energies of 22 transition metals missed by 0.4 eV per atom on average, and a compound carries its elements' errors in proportion.", "In our tests the cohesive energies of Th to Cm missed by up to 1 eV per atom.", "The states at the Fermi level are averaged over about 0.1 eV.", "Our list of phases has no other structure of this formula, so none was compared.", "Thorium has no stable isotope, so this crystal is radioactive.", "r²SCAN can give a metal moments that are too large, or that the real one lacks, and can choose the wrong order."], "structure": {"cell": {"a": 11.485, "b": 4.023, "c": 7.161, "beta": 130.22}, "sites": [["Th", "4i", 0.4371, 0, 0.1673], ["Mn", "4i", 0.1992, 0, 0.3175], ["Si", "4i", 0.1495, 0, 0.6083], ["C", "2a", 0, 0, 0]], "relaxed_in": "r²SCAN", "before_relaxation": {"source": "a calculated one from the Open Quantum Materials Database", "space_group": "C2/m", "cell": {"a": 10.869, "b": 4.085, "c": 6.973, "beta": 129.46}, "sites": [["Th", "4i", 0.4427, 0, 0.1795], ["Mn", "4i", 0.2006, 0, 0.3046], ["Si", "4i", 0.1699, 0, 0.6099], ["C", "2a", 0, 0, 0]]}}, "values": {"formation_energy_eV_per_atom": -0.585, "energy_above_hull_meV_per_atom": 0, "cohesive_energy_eV_per_atom": 5.63, "band_gap_eV": 0.0, "states_at_fermi_level_per_eV_per_atom": 0.57, "unenhanced_sommerfeld_coefficient_mJ_per_K2_per_mol_of_atoms": 1.34, "density_g_per_cm3": 8.44, "volume_Å3_per_atom": 18.05, "magnetic_order": "antiferromagnetic", "kind_of_order_is_decided_in_this_method": true, "net_moment_μB_per_formula_unit": 0.0, "formation_energy_with_spin_orbit_eV_per_atom": -0.59, "band_gap_with_spin_orbit_eV": 0.0, "states_at_fermi_level_with_spin_orbit_per_eV_per_atom": 0.59, "dimensions_of_bonding": 3, "is_polar": false, "nearest_neighbours_Å": {"Mn–C": 1.92, "Mn–Si": 2.48, "Th–C": 2.67}, "neighbours": {"Th": "2 C at 2.67 Å (98° apart), 5 Si (2 at 3.11, 1 at 3.14 and 2 at 3.17 Å), 6 Mn at 3.18 to 3.52 Å and 3 Th (1 at 3.51 and 2 at 3.87 Å)", "Mn": "1 C at 1.92 Å, 3 Si (2 at 2.48 and 1 at 2.49 Å), 2 Mn at 2.88 Å and 6 Th at 3.18 to 3.52 Å", "Si": "3 Mn (2 at 2.48 and 1 at 2.49 Å), 1 Si at 2.71 Å and 5 Th (2 at 3.11, 1 at 3.14 and 2 at 3.17 Å)", "C": "2 Mn at 1.92 Å (180° apart) and 4 Th at 2.67 Å [CMn₂Th₄ octahedron, angles 82 to 98°]"}, "lowest_mixture_of_other_formulas": [{"formula": "ThMn2SiC", "space_group": "Cmcm", "share_of_atoms": 0.544, "formation_energy_eV_per_atom": -0.518, "structure_is_by_analogy": true}, {"formula": "Th20Si16C3", "space_group": "P6/mmm", "share_of_atoms": 0.265, "formation_energy_eV_per_atom": -0.687, "structure_is_by_analogy": true}, {"formula": "ThMn2Si2", "space_group": "I4/mmm", "share_of_atoms": 0.17, "formation_energy_eV_per_atom": -0.637, "structure_is_from": "the Materials Project"}, {"formula": "ThC2", "space_group": "C2/c", "share_of_atoms": 0.02, "formation_energy_eV_per_atom": -0.393, "structure_is_from": "the Materials Project"}], "energy_above_that_mixture_meV_per_atom": -5}, "notes_on_the_results": {"notes": ["The formation energy is relative to fcc Th, antiferromagnetic δ-Mn (lower in r²SCAN than its usual form), diamond Si and graphite.", "The relaxed crystal is itself among the listed phases, one from Alexandria."]}, "run_times": {"relaxation_and_ground_state": ["The learned potential PET-OMat, first guess at the structure, which DFT may not use (7 atoms): 7 s on 4 vCPUs (AMD EPYC).", "Our DFT code, r²SCAN single point, 5 runs (7 atoms): from 11 s (360 k-points, light settings) to 31 s (720 k-points) on 4 vCPUs (Intel Xeon), summing to 1.8 min.", "Our DFT code, r²SCAN single point, 26 runs (spin-polarised): from 8 s (7 atoms, 360 k-points, light settings) to 49 s (14 atoms, 180 k-points, light settings) on 16 vCPUs (Intel Xeon), summing to 9.9 min.", "Our DFT code, r²SCAN relaxation, 7 runs: from 9 s (7 atoms, 360 k-points, 6 steps) to 58 s (14 atoms, 196 k-points, spin-polarised, 9 steps) on 16 vCPUs (Intel Xeon), summing to 4.5 min.", "Our DFT code, r²SCAN single point with band energies (14 atoms, 384 k-points, bands at 277 k-points, spin-polarised): 74 s on 16 vCPUs (Intel Xeon).", "Our DFT code, r²SCAN single point with density of states (14 atoms, 98 k-points, 784-point k-mesh for the density of states, spin-polarised): 33 s on 16 vCPUs (Intel Xeon).", "Our DFT code, r²SCAN+SOC single point with density of states (14 atoms, 98 k-points, 784-point k-mesh for the density of states): 2.0 min on 16 vCPUs (Intel Xeon).", "Together these used 5.0 vCPU-hours."]}}